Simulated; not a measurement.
{"formula": "Ag3SbSe4", "space_group": "Pmn2_1", "property": "doping limits", "method": {"name": "r²SCAN+rVV10 supercells of the charged native defects, at one k-point, corrected for their size, and set against HSE06's band edges", "program": "VASP 6.6.1, with our DFT code for the band edges and the permittivity, and pydefect 0.10.1 for the correction", "known_error": "Where two crystals' limits differed by 0.75 eV or more, the one with the lower value had reached the higher measured carrier density in 26 of 26 p-type pairs, mostly against three oxides, and 36 of 47 n-type ones, and in wide gaps the limits can be too hopeful by 0.7 eV or more."}, "notes": ["A limit is the Fermi level at which the first of these native defects costs nothing, and says nothing of whether a dopant dissolves or is shallow.", "The remaining notes are on the crystal's structure and ground state.", "r²SCAN+rVV10 puts Cu's and Ag's filled d levels too high, so such a compound's gap is typically 0.6 to 1.1 eV too narrow, and can close."], "caution": "The crystal's structure or ground state is in some doubt; see the notes after the results.", "values": {"host_band_gap_eV": 0.88, "p_type_limit_above_valence_band_eV": null, "n_type_limit_below_conduction_band_eV": null, "growth_for_these_limits": "the only one that competing phases leave"}, "structure": {"cell": {"a": 8.137, "b": 7.531, "c": 6.805}, "sites": [["Ag", "2a", 0, 0.1641, 0], ["Ag", "4b", 0.203, 0.2804, 0.3669], ["Sb", "2a", 0, 0.8039, 0.3981], ["Se", "2a", 0, 0.0964, 0.5783], ["Se", "2a", 0, 0.8192, 0.0285], ["Se", "4b", 0.2454, 0.6238, 0.5025]], "relaxed_in": "r²SCAN+rVV10", "starting_structure": "a guess, made by putting other elements into another crystal's structure, and relaxing or resizing it with learned potentials"}, "ground_state": {"method": "r²SCAN+rVV10", "program": "our DFT code", "energy_above_hull_meV_per_atom": 46, "magnetic_order": "none"}, "notes_on_the_results": {"notes": ["The limits are from vacancies of Ag, Sb and Se; interstitial Ag, Sb and Se; the antisites Se on Ag, Se on Sb, Ag on Se, Sb on Ag, Ag on Sb and Sb on Se. Net charges are in brackets, with any spin. With its electrons paired, each is taken at its usual charges, or, if it has none, at growing charges of both signs, up to one that is too great for it, and beyond 4 only as far as its ions' full charges lead. Unpaired electrons are tried where one of those states has a level for them. A listed state needn't be the defect's stable one anywhere in the gap, and at a high charge may include carriers that the host traps beside it. The supercell has 48 atoms, and its images lie 10.2 Å apart. There, at one mean-value k-point, away from Γ, VASP relaxed 60 defect structures with PBEsol, and then, with r²SCAN+rVV10, each defect's best at each charge that it held. A relaxation stops, often at its first step in the second functional, once it is predicted to gain under 4 meV more in the first or 8 meV in the second, and that gain is counted. One that runs out of steps may have up to 50 meV left. The size correction (after Kumagai and Oba) uses a static permittivity of 11.6 to 12.3 by axis, from our DFT code's perturbation theory with r²SCAN. That functional gives this crystal a direct gap of only 0.37 eV, so the permittivity is a rough one, from a coarse k-mesh that avoids the points of high symmetry.", "Aligned by the mean electrostatic potential, HSE06's valence-band top lies 0.34 eV below r²SCAN+rVV10's, and its conduction-band bottom 0.21 eV above r²SCAN+rVV10's, whose gap is 0.32 eV with the supercell's settings. These values leave out spin–orbit coupling, which hardly changes the ground state's gap. The chemical potentials are bounded by the crystal's competing phases, calculated in our DFT code with r²SCAN+rVV10 at 0 K. Any lower form of its own formula is ignored. These energies put the crystal 46 meV per atom above its competing phases of other formulas, so it is taken as level with them, which narrows the chemical potentials' range or fixes them.", "p-type limit: not settled, since the whole cell rearranged around the Se vacancy (2+), one form of Ag on Se (+) and one form of Sb on Ag (2+), which might pin first. The structures that did settle put it at 0.21 eV or more, counted from the valence-band top into the gap. With the Fermi level at that value, interstitial Ag (+) costs nothing. This is with chemical potentials, counted from the elements at 0 K, of −0.16 eV for Ag, −0.66 eV for Sb and −0.05 eV for Se, in equilibrium with solid AgSe₂ (structure by analogy), solid Ag₂Se from the Materials Project and solid AgSbSe₂ (structure by analogy). The limit depends on how stable solid AgSe₂ really is, for which only a predicted structure was used.", "In that growth, with the Fermi level at the valence-band top, the formation energies, in the order in which the donors would pin it, are −0.21 eV for interstitial Ag (+), 0.53 eV for Sb on Ag (2+), 0.55 eV for Ag on Se (+), 0.56 eV for Se on Ag (+), 1.87 eV for Se on Ag (3+), 1.34 eV for Se on Ag (2+, spin 1/2) and 0.98 eV for Se on Sb (+). Where a defect costs more at a greater charge, by these energies it never takes that charge with the Fermi level in the gap. For interstitial Sb (5+), interstitial Sb (3+), interstitial Sb (+) and interstitial Sb (2+) there is only a rough estimate from PBEsol, by which each would pin the Fermi level later. Interstitial Ag (+) has 5 Se at 2.64 to 3.15 Å and 2 Ag at 2.84 to 3.05 Å.", "n-type limit: not settled, since the whole cell rearranged around the Se vacancy (2−), the Sb vacancy (5−), interstitial Se (2−) and Ag on Se (3−), which might pin first. The structures that did settle put it at 0.00 eV or more, counted from the conduction-band bottom into the gap. With the Fermi level at that value, the Ag vacancy (−) costs nothing. This is in the same growth. The limit depends on how stable solid AgSe₂ really is, for which only a predicted structure was used.", "In that growth, with the Fermi level at the conduction-band bottom, the formation energies, in the order in which the acceptors would pin it, are 0.00 eV for the Ag vacancy (−) and 1.07 eV for Sb on Se (−). For Ag on Se (−), Ag on Sb (4−) and a lower form of Sb on Se (−) there is only a rough estimate from PBEsol, by which each would pin the Fermi level later. Around the Ag vacancy (−), its 4 nearest Se (at first 2.59 to 2.77 Å away) move by 0.1 to 0.6 Å inwards, and its nearest Ag (at first 3.12 Å away) moves about 0.05 Å inwards.", "Ag on Se (3+), Ag on Se (2+), Sb on Ag (4+) and Sb on Ag (3+) are left out, since each doesn't hold that charge here, and takes electrons from the valence band or from distant atoms. Whether a defect holds a charge was tested only in PBEsol or r²SCAN, so a state that is left out might be held with the Fermi level between r²SCAN's band edge and HSE06's. A hole or an electron in a wide orbital that is made of a band's own states is taken to move with that band's edge from r²SCAN to HSE06. The formation energies above include that change, which is 0.68 eV for Se on Ag (3+) and 0.34 eV for Se on Ag (2+, spin 1/2).", "The remaining notes are on the crystal's structure and ground state.", "The crystal's relaxation moved far from the starting structure.", "The ground state's band edges weren't searched for again with spin–orbit coupling, so its gap with that may be too wide."]}, "run_times": {"this_property": ["Our DFT code, r²SCAN single point, 2 runs (16 atoms): 21 s (24 k-points) and 41 s (96 k-points) on 4 vCPUs (AMD EPYC).", "Our DFT code, r²SCAN single point with band energies (16 atoms, 54 k-points, bands at 63 k-points): 28 s on 16 vCPUs (AMD EPYC).", "Our DFT code, r²SCAN single point with band energies, 2 runs (16 atoms, 54 k-points): 34 s (bands at 9 k-points) and 35 s (bands at 7 k-points) on 4 vCPUs (AMD EPYC).", "Our DFT code, HSE06 single point with band energies (16 atoms, 36 k-points, bands at 2 k-points): 5.0 min on 16 vCPUs (AMD EPYC).", "Our DFT code, HSE06 single point (16 atoms, 36 k-points): 5.2 min on 16 vCPUs (AMD EPYC).", "Our DFT code, r²SCAN single point with band energies (16 atoms, 54 k-points, bands at 4 k-points): 24 s on 4 vCPUs (AMD EPYC).", "Our DFT code, r²SCAN DFPT permittivity and Born charges with their ground state (16 atoms, 24 k-points): 6.6 min on 16 vCPUs (AMD EPYC).", "Our DFT code, r²SCAN DFPT Γ-point phonons with their ground state (16 atoms, 24 k-points): 52 min on 16 vCPUs (AMD EPYC).", "pydefect, finite-size charge corrections, 70 runs: 2 to 4 s each on 4 vCPUs, summing to 3.2 min.", "Its runs, timed or not, include those on the perfect crystal, and any on an element, but not those behind its hull of competing phases."]}}